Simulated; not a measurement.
{"formula": "BaFe4Sb12", "space_group": "Im-3", "property": "magnetic moments under pressure", "method": {"name": "r²SCAN, from cells of slightly less and more volume with the shape and atoms relaxed, at 0 K", "program": "dft", "known_error": "In our tests of r²SCAN on three strongly magnetic metals, the net moment's fall with pressure was within 12% of the measured one in two of them, but three times too small in YFe₂, and in 29 crystals whose d ln m/d ln V was 1 or more, another meta-GGA found no magnetic order in half, and typically differed by a factor of two in the rest."}, "notes": ["The values leave out spin–orbit coupling.", "The remaining notes are on the crystal's structure and ground state.", "r²SCAN puts the magnetic metals Cr, Fe and Co too low in energy beside many of their compounds, so one that has been made can seem unstable, most of all where that element is among its competing phases.", "r²SCAN can give a metal moments that are too large, or that the real one lacks, and can choose the wrong order."], "caution": "Some of these results are doubtful; see the notes after them.", "values": {"log_moment_slope_with_log_volume": 4.29, "hydrostatic_bulk_modulus_GPa": 69.6}, "measured": ["Measured: bulk modulus 99 GPa (filled skutterudite, 300 K, high-pressure synchrotron powder XRD)."], "structure": {"cell": {"a": 9.254}, "sites": [["Ba", "2a", 0, 0, 0], ["Fe", "8c", 0.25, 0.25, 0.25], ["Sb", "24g", 0, 0.1615, 0.3399]], "relaxed_in": "r²SCAN", "starting_structure": "a calculated one from the Materials Project"}, "ground_state": {"method": "r²SCAN", "program": "dft", "energy_above_hull_meV_per_atom": 49, "magnetic_order": "antiferromagnetic"}, "notes_on_the_results": {"notes": ["With 2% less and more volume (steps of 0.02 in ln V), and the shape and atoms relaxed, in the same magnetic order, the pressure changes by +1.49 and −1.29 GPa, which is a bulk modulus of 69.6 GPa.", "The integral of the spin density's size, which is 0.44 μB per atom, changes by −8.27% when squeezed and by +8.91% when stretched, so d ln m/d ln V is 4.29.", "Its elastic constants didn't settle whether the structure is mechanically stable, and these results are for it with its symmetry kept."]}, "run_times": {"this_property": ["r²SCAN relaxation in a fixed cell, 3 runs (34 atoms, 108 k-points, spin-polarised): from 51 s (1 step) to 99 s (3 steps) on 16 vCPUs (AMD EPYC), summing to 4.0 min."]}}